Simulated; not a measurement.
{"formula": "Co2SnP", "space_group": "Pmmn", "property": "orbital make-up of the electronic states", "method": {"name": "r²SCAN, with Löwdin's projections of the states", "program": "our DFT code", "known_error": "In our tests on 61 crystals, our DFT code and VASP agreed within 0.05 eV on a centre and 1 point on a share nine times in ten, but another choice of orbitals often changes a share by 10 to 60% of itself, and typically moves a centre by 0.1 eV, or by 0.3 for an early metal's d and 0.7 for a metal's p."}, "notes": ["Our DFT code projects the states on free atoms' orbitals, made orthogonal by Löwdin's method, and our own script averages over energy, so counts and shares are approximate.", "A shell's centre is the mean energy of the middle 80% of its filled states, over all its element's atoms, and its marks are the means around their 10% and 90% points. Its count includes its share of the bonds, so a formally empty shell has one too.", "Energies are from the Fermi level, and states are counted down to −12 eV, or −17 for Sn 5s, Sn 5p and P 3p. A shell may have gaps between its marks, so its centre is a mean and needn't be a level. Weight in a distant band can pull a mark far out, and the centre too.", "Densities of states are of both spins, and are converged to about 5%, except beside narrow peaks and in dips. Those at the Fermi level are averaged over about 0.1 eV, so beside a steep edge they take in its tail.", "The rest of the states lies in shells that aren't named, such as most elements' outer s, or in no orbital, as between the atoms. Most metals' empty p shells aren't projected on, so their neighbours' counts and shares take in part of that weight.", "These states are calculated without spin–orbit coupling, which would split Sn 5p.", "The remaining notes are on the crystal's structure and ground state.", "r²SCAN puts the magnetic metals Cr, Fe and Co too low in energy beside many of their compounds, so one that has been made can seem unstable, most of all where that element is among its competing phases. r²SCAN puts grey tin, the reference for Sn, about 0.1 eV per atom too far below white tin, the metal (against the real difference in Mehl et al., arXiv:2010.07168). So a metal's formation energy can be about 0.1 eV too high for each Sn atom, as our fit to measured intermetallics also finds, with a wide scatter. That changes its energy above the hull only where elemental Sn is a competing phase."], "values": {"filled_shells": {"Co 3d": {"electrons_per_atom": 8.0, "centre_eV": -2.21, "lower_mark_eV": -4.6, "upper_mark_eV": -0.9}, "Sn 5s": {"electrons_per_atom": 1.5, "centre_eV": -7.83, "lower_mark_eV": -10.3, "upper_mark_eV": -4.1}, "Sn 5p": {"electrons_per_atom": 2.6, "centre_eV": -3.96, "lower_mark_eV": -8.9, "upper_mark_eV": -1.4}, "P 3p": {"electrons_per_atom": 3.6, "centre_eV": -5.39, "lower_mark_eV": -7.6, "upper_mark_eV": -3.0}}, "states_at_the_fermi_level_per_eV_per_atom": 0.42, "mean_states_per_eV_per_atom_in_ranges_from_the_fermi_level": {"−1.5 to 0 eV": 0.97, "−0.3 to 0 eV": 0.41, "0 to 0.3 eV": 0.49, "0 to 1.5 eV": 0.51}, "shares_at_the_fermi_level_percent": {"Co 3d": 71, "P 3p": 12, "Sn 5p": 10, "Sn 5s": 3, "the rest": 5}, "states_at_the_fermi_level_per_eV_per_atom_of_its_element": {"Co 3d": 0.6, "Sn 5s": 0.047, "Sn 5p": 0.16, "P 3p": 0.2}}, "structure": {"origin_choice": 2, "cell": {"a": 3.513, "b": 5.218, "c": 6.012}, "sites": [["Co", "4e", 0.25, 0.008, 0.1803], ["Sn", "2a", 0.25, 0.25, 0.5773], ["P", "2b", 0.25, 0.75, 0.898]], "relaxed_in": "r²SCAN", "starting_structure": "a calculated one from the Alexandria database"}, "ground_state": {"method": "r²SCAN", "program": "our DFT code", "energy_above_hull_meV_per_atom": 45, "magnetic_order": "none"}, "notes_on_the_results": {"notes": ["Within 1.5 eV of the Fermi level the density of states, per eV and atom and averaged over about 0.1 eV, is highest (2.11) at −1.20 eV. It stays above half of that from −1.98 to −0.98 eV, which reaches beyond those 1.5 eV. Within 1.5 eV of the Fermi level it is lowest (0.41) at −0.10 eV."]}, "run_times": {"this_property": ["Our DFT code, r²SCAN single point with density of states (8 atoms, 420 k-points, 2,717-point k-mesh for the density of states): 19 s on 16 vCPUs (AMD EPYC)."]}}